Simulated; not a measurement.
{"formula": "RbK3(TeO3)2", "space_group": "P321", "property": "refractive index and optical absorption", "method": {"name": "r²SCAN by independent particles, moved to HSE06's gap, without excitons, local fields, phonons or spin–orbit coupling", "program": "dft", "known_error": "In our tests on 54 crystals with direct gaps over 1.2 eV, it missed the refractive index measured below the gap by 3% on average, while Abbe numbers were about a quarter too high, and absorption near the edge was often only half the measured."}, "notes": ["Local fields, which are strong in a molecule or a molecular ion, would lower the index most along its bonds, and can halve the birefringence. If p, d or f levels of Te form a band edge, spin–orbit coupling mixes them, which can brighten a weak or forbidden transition, though not one that parity forbids, and can shrink the spread between polarisations.", "Coordinates of k are in the reciprocal axes of the conventional cell.", "The remaining notes are on the crystal's structure and ground state.", "The gap in r²SCAN is typically 20 to 30% too narrow, by our tests."], "structure": {"cell": {"a": 6.336, "c": 7.323}, "sites": [["Rb", "1a", 0, 0, 0], ["K", "1b", 0, 0, 0.5], ["K", "2d", "1/3", "2/3", 0.3781], ["Te", "2d", "1/3", "2/3", 0.8424], ["O", "6g", 0.1076, 0.726, 0.7256]], "relaxed_in": "r²SCAN", "starting_structure": "a calculated one from the Open Quantum Materials Database"}, "values": {"refractive_index_at_long_wavelengths": 1.7, "electronic_permittivity": 2.91, "refractive_index_at_589_nm": 1.74, "refractive_index_at_589_nm_by_polarisation": {"across c": 1.77, "along c": 1.67}, "birefringence_at_long_wavelengths": 0.096, "birefringence_at_589_nm": 0.108, "abbe_number": 29, "onset_of_direct_absorption_at_1_per_μm_eV": 4.87, "onset_above_band_gap_eV": 0.23, "onset_of_direct_absorption_at_10_per_μm_eV": 4.98, "direct_absorption_at_589_nm_per_μm": 0, "efficiency_of_an_ideal_solar_cell_0.5_μm_thick_by_direct_absorption_percent": 0.0}, "ground_state": {"method": "r²SCAN", "program": "dft", "energy_above_hull_meV_per_atom": 13, "magnetic_order": "none"}, "notes_on_the_results": {"notes": ["Every transition is moved up by 0.84 eV, which makes the least direct gap 4.87 eV, as in HSE06. The band gap in HSE06 is 4.64 eV, and without phonons nothing is absorbed between the two.", "The transition across r²SCAN's least direct gap, at a point near k = (0.33, 0.33, 0.09), is weak: its Kane energy 2|p|²/m is 0.39 eV, as a mean over polarisations (0.58 across c and 0.00 along c). The first transition at that point whose mean Kane energy is 1 eV or more lies 1.26 eV higher.", "Some polarisation reaches 1 per μm at 4.87 eV, and at 5.02 eV all of them do, a spread of 0.15 eV. By axis, it is first reached at 4.87 eV across c and 5.02 eV along c.", "Up to 12 eV, the mean ε₂, smoothed by 0.1 eV, has 6 peaks, of which the lowest in energy and the most prominent are 2.4 at 5.5 eV, 3.7 at 8.6 eV, 2.3 at 9.8 eV and 2.9 at 10.7 eV.", "The onsets share the error of HSE06's gap. In our tests on crystals other than halides to which it gave 4 to 6 eV, HSE06 missed 14 measured band gaps by 0.4 eV on average, nearly always too narrow, and 28 edges of absorption by as much, either way."]}, "run_times": {"this_property": ["HSE06 single point with band energies (12 atoms, 18 k-points, bands at 3 k-points): 24 s on 16 vCPUs (Intel Xeon).", "r²SCAN single point with independent-particle optics (12 atoms, 100 k-points, 101 bands, k·p interpolation between the k-points): 24 s on 4 vCPUs (AMD EPYC).", "r²SCAN single point with independent-particle optics (12 atoms, 100 k-points, 1 k-point for the optics, 26 empty bands): 12 s on 4 vCPUs (AMD EPYC).", "Together these used 8.8 vCPU-minutes."]}}